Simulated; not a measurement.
{"formula": "HgZnSe2", "space_group": "I-42d", "property": "dielectric response", "method": {"name": "r²SCAN perturbation theory for the field, and r²SCAN+rVV10 finite displacements for the vibrations, at 0 K", "program": "dft", "known_error": "In our tests against measurements, in r²SCAN, electronic permittivities of main-group and closed-shell compounds were typically 4% too high (65 crystals), and static ones under 20 were 4% off (85, mostly measured at room temperature)."}, "notes": ["In our tests on crystals that have gaps under 1.5 eV and no Pb or Bi, the electronic permittivity was up to 40% off.", "The indices and the reflectance, at normal incidence, hold well below the gap and above the vibrations, and the polarisability is by Clausius and Mossotti's relation. A single permittivity is a mean over directions, and the single index and the reflectance follow from the mean electronic permittivity. The principal indices are listed lowest first, and the birefringence is their spread.", "Tensors have x along a and y in the plane of a and b, and a Born tensor is that of the atom at its site's listed position, with a row for each direction of the field.", "The listed frequencies are harmonic, at Γ and transverse, with each degenerate set given once. Stability away from Γ wasn't calculated.", "The static permittivity is for a cell that keeps its shape, so it leaves out any part from a piezoelectric strain.", "The values leave out spin–orbit coupling."], "caution": "Some of these results are doubtful; see the notes after them.", "values": {"static_permittivity": 16.0, "electronic_permittivity": 8.96, "ionic_permittivity": 7.07, "refractive_index": 2.99, "principal_refractive_indices": [2.966, 3.006, 3.006], "birefringence": 0.04, "reflectance_below_the_gap": 0.249, "electronic_polarisability_Å3_per_formula_unit": 17.6, "static_permittivity_tensor": [[15.1, 0, 0], [0, 15.1, 0], [0, 0, 17.9]], "electronic_permittivity_tensor": [[9.04, 0, 0], [0, 9.04, 0], [0, 0, 8.8]], "born_charges_e": [{"site": "Hg", "mean": 2.78, "tensor": [[2.8, -0.22, 0], [0.22, 2.8, 0], [0, 0, 2.75]]}, {"site": "Zn", "mean": 2.15, "tensor": [[2.15, 0.24, 0], [-0.24, 2.15, 0], [0, 0, 2.15]]}, {"site": "Se", "mean": -2.47, "tensor": [[-2.47, 0, 0], [0, -2.47, 0.13], [0, 0.07, -2.45]]}], "infrared_active_frequencies_cm-1": [26, 37, 65, 128, 154, 164, 193, 214, 222], "permittivity_that_each_adds": [0.35, 1.65, 0.86, 0.78, 1.09, 0.88, 0.93, 0.23, 0.28], "other_optical_frequencies_cm-1": [39, 150, 169, 173, 190, 211], "highest_polar_longitudinal_frequency_cm-1": 237}, "structure": {"cell": {"a": 5.914, "c": 11.631}, "sites": [["Hg", "4a", 0, 0, 0], ["Zn", "4b", 0, 0, 0.5], ["Se", "8d", 0.2815, 0.25, 0.125]], "relaxed_in": "r²SCAN+rVV10", "starting_structure": "a calculated one from the Alexandria database"}, "ground_state": {"method": "r²SCAN+rVV10", "program": "dft", "energy_above_hull_meV_per_atom": 17, "magnetic_order": "none"}, "notes_on_the_results": {"notes": ["The least direct gap is only 0.44 eV in r²SCAN+rVV10, whose gaps are usually too narrow, so the electronic permittivity and the figures that grow with it may be too large. In our tests r²SCAN's ε∞ was 7% above measurement in GaAs, but 29% in Cu₂O, whose band edge has d states.", "Of the 7.07 that the ions add to the mean permittivity, 1.65 comes from the vibration at 37 cm⁻¹ (kinetic energy 41% Hg, 32% Zn and 27% Se), 1.09 from that at 154 cm⁻¹ (74% Se, 14% Zn and 11% Hg) and 0.93 from that at 193 cm⁻¹ (54% Zn and 45% Se). The lowest vibration that adds 0.1 or more is at 26 cm⁻¹ (78% Hg and 17% Se), and adds 0.35. The polar vibrations' mean frequency, weighted by what each adds and taken over inverse squares, is 59 cm⁻¹.", "The lowest optical vibration's kinetic energy is 78% Hg and 17% Se, and the highest one's 61% Se and 39% Zn.", "The remaining notes are on the crystal's structure and ground state.", "Only estimates put some other structures of this formula higher, so one may still be lower. They rest partly on a stored DFT result in the DFT code's r²SCAN, shifted by a fit to the scale of the DFT code's r²SCAN+rVV10, and partly on a structure that a learned potential relaxed, and DFT didn't.", "In r²SCAN+rVV10, a gap as narrow as this crystal's is often half the real one, or less."]}, "run_times": {"this_property": ["r²SCAN+rVV10 finite-difference Γ-point phonons with their ground state (8 atoms, 200 k-points): 62 s on 16 vCPUs (AMD EPYC).", "r²SCAN DFPT permittivity and Born charges with their ground state (8 atoms, 200 k-points, further k-points of its own for the field's response): 44 s on 16 vCPUs (AMD EPYC).", "Together these used 28 vCPU-minutes."]}}